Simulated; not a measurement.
{"property": "core-level binding energies and their shifts (XPS)", "surface": "Si(100)-(2×1), with one Cl on each dimer atom", "species": "IMe (1,3-dimethylimidazol-2-ylidene), adsorbed whole. 1 of its C is bonded to 1 Si of the surface. Within the slab 1 Si–Cl bond opened and 1 Si–Cl bond formed.", "structure_from": "r²SCAN+rVV10 in our DFT code relaxed it, after a search with a learned potential. It's the lowest structure found in which the adsorbate stays whole, and its reactions, which may lead lower, weren't searched for. In that functional it lies at -1.05 eV from the clean slab and the free adsorbate.", "series": ["Core levels after adsorption of IMe on Si(100), changing how the surface is ended"], "slab": "The slab was cut from the bulk crystal, with 7 atomic layers and an H-capped back. The lowest 2 layers and their H are held. Here its cell has 56 Si, 24 H, 8 Cl, 5 C and 2 N in all, on 1.18 nm², which makes 0.85 of the added species per nm².", "definition": "A binding energy is the energy that takes one electron out of that atom's core shell, with the other electrons relaxed and the nuclei held, as in the main line of an X-ray photoelectron spectrum (XPS). It counts from the clean face's vacuum level, with the substrate's own lines held where they are on the clean face, as spectra are aligned in practice. A measured spectrum counts from the sample's Fermi level, and so lies several eV lower, so it's the distances between the lines here, the substrate's included, that compare with one. A shift is this line less the other, so that a positive one is a higher binding energy. Its initial-state part is the change in the depth of the shell's Kohn–Sham level without a hole, and its final-state part is the rest, which is negative where the hole is better screened. Satellites, multiplets and vibrations are left out.", "method": "Plane-wave PAW DFT in VASP 6.6.1, in r²SCAN, HSE06 and PBEsol, all on that one structure, with a cutoff of 450 eV, real-space projectors, Gaussian smearing of 0.05 eV, a shifted 2×2 mesh, and the Coulomb kernel cut off across the vacuum. The PAW files are Si_GW, H, Cl_GW, C and N_GW. Each energy is the difference of two self-consistent total energies, with and without the hole (ΔSCF). The hole is spherical and has no spin, and the rest of the core is frozen. The runs have no spin. The electron leaves the slab. Our own classical correction turns the thin slab, with a hole in every cell, into a thick solid with one hole. It treats the hole as a charge in a layered dielectric (after Komsa and Pasquarello, Phys. Rev. Lett. 110, 095505, 2013), whose permittivity is the slab's own answer to a field in r²SCAN. With a hole the bands' fillings are held, with few or no empty bands, so VASP's warnings of too few bands and of their order are expected. The energy is minimised until a step gains under 3 meV, or for at most 16 steps (twice, if those still gain over 30), in PBEsol from the ground state's orbitals, and then in each other functional from the last one's. That aims at the state which grows out of the ground state, though where the hole pulls an empty level down, electrons can drift into it. HSE06 took one point of that mesh, plus r²SCAN's change from there to the whole mesh. Charges are Bader's, from critic2, and count the hole's own. They're only a rough guide to a shift, since a hole makes its atom's basin swell, and the border between two atoms of one element moves easily. So a species' gain of Bader electrons overstates what the hole draws from the slab, most of all where its atom is bonded to the surface. A bond here is a distance within about 0.4 Å of the sum of two covalent radii.", "scale": "The calculation gives only differences, so each functional is made to match one measured line of each element, which no shift depends on: C 1s at 290.84 eV in CH4 gas (as given by Wang and Chong, 2025); N 1s at 405.52 eV in NH3 gas (as given by Jana and Herbert, 2023); Si 2p3/2 at 107.1 eV in SiH4 gas (our estimate from the 107.3 eV that Ozaki et al., 2016 give for Si 2p, which we take for the doublet's centre); Cl 2p3/2 at 207.39 eV in HCl gas (as given by Beach, 1985).", "known_errors": "Our lab check was on bare and ended faces of Si, Ge, diamond and SiC, small organic molecules on Si and Ge, and bare III–V faces. r²SCAN missed 31 measured shifts between two lines of one element in one sample by 0.12 eV on average, or 25% of their mean size (HSE06 by 0.12 eV and PBEsol by 0.14 eV), and by 0.6 at most, and had the right sign in 24 of the 25 of 0.2 eV or more. It missed 6 distances between lines of unlike elements by 0.17 eV on average, or 0.06% (HSE06 by 0.16 eV and PBEsol by 0.24 eV), and by 0.3 at most. In a change of those from one species or surface to another it missed by 0.23 eV, or 25% of the changes' mean size. That met our own marks. On the molecules by which we chose the PAW files, r²SCAN's shifts differed on average from those of all-electron PySCF, whose whole core relaxes, by 0.05 eV for C (1%; 10 molecules; 0.03 eV in the final-state part alone), 0.04 eV for N (1%; 8 molecules; 0.02 eV in the final-state part alone), 0.18 eV for Si (7%; 6 molecules; 0.11 eV in the final-state part alone) and 0.09 eV for Cl (3%; 7 molecules; 0.03 eV in the final-state part alone). In tests on a few insulators and semiconductors, a line moved by 0.03 eV on average and 0.16 at most with the holes twice as far apart, at the same coverage (21 holes, in PBEsol); by 0.03 eV on average and 0.10 at most with a thicker slab (9 holes, in PBEsol); by 0.01 eV on average and 0.08 at most with a finer k-mesh (15 holes, in PBEsol); by 0.03 eV on average and 0.13 at most with a cutoff of 600 eV and exact projectors (9 holes, in r²SCAN). No shift of a surface species from a free molecule was checked against measurements, and such a one also has the error of the face's vacuum level. The lines are for this coverage, and include the field of the species in the other cells. In three PBEsol tests outside metals, a quarter of the coverage moved a line by 0.14 to 0.37 eV, or 14 to 27% of the species' change to the vacuum level. A line also depends on its structure: bonds 0.02 Å shorter moved one molecule's Hf 4f by 0.22 eV.", "substrate": {"about": "Its own lines are of a hole on one atom near the clean slab's middle, which is only 6 Å under its outermost atoms, moved by their initial-state shifts to the mean of that element's atoms there.", "binding_energy_eV": {"Si 2p3/2": {"r²SCAN": 104.93, "HSE06": 105.07, "PBEsol": 105.01}}, "standard_deviation_of_those_atoms'_levels_in_r²SCAN_eV": {"Si": 0.14}, "electronic_permittivity_in_the_slab's_middle_in_r²SCAN": 11.6, "change_of_the_vacuum_level_from_the_clean_face's_in_r²SCAN_eV": -1.55}, "lines": [{"line": "C 1s", "atom": "C1", "which_is": "C in IMe, bonded to 2 N, and to Si of the surface", "atoms_like_it_with_itself": 1, "bond_lengths_ang": {"N": [1.35, 1.35], "surface Si": [1.91]}, "height_over_the_clean_face's_outermost_heavy_atom_ang": 0.0, "doubt": "Its energy was slow to settle, probably as electrons drifted into a level that the hole pulls down. So every functional's value may include some or all of that transfer, and a measured line may be split, or lie higher. ", "binding_energy_eV": {"r²SCAN": 292.12, "HSE06": 292.33, "PBEsol": 292.08}, "shifts": [{"from": "free IMe's C bonded to 2 N", "eV": {"r²SCAN": 2.07, "HSE06": 2.09, "PBEsol": 1.89}, "initial-state_part_in_r²SCAN_eV": 4.07, "final-state_part_in_r²SCAN_eV": -2.0}], "in_r²SCAN": {"bader_charge_without_and_with_the_hole_e": [0.49, -0.36], "species'_gain_of_bader_electrons_with_the_hole": 0.31, "correction_for_the_hole's_images_already_included_eV": 2.86}}, {"line": "N 1s", "atom": "N2", "which_is": "N in IMe, bonded to 3 C", "atoms_like_it_with_itself": 2, "bond_lengths_ang": {"C": [1.35, 1.37, 1.44]}, "height_over_the_clean_face's_outermost_heavy_atom_ang": 0.4, "doubt": "Its energy was slow to settle, probably as electrons drifted into a level that the hole pulls down. So every functional's value may include some or all of that transfer, and a measured line may be split, or lie higher. ", "binding_energy_eV": {"r²SCAN": 406.81, "HSE06": 406.92, "PBEsol": 406.78}, "shifts": [{"from": "free IMe's N bonded to 3 C", "eV": {"r²SCAN": 1.01, "HSE06": 1.08, "PBEsol": 0.82}, "initial-state_part_in_r²SCAN_eV": 2.89, "final-state_part_in_r²SCAN_eV": -1.88}], "in_r²SCAN": {"bader_charge_without_and_with_the_hole_e": [-1.32, -1.21], "species'_gain_of_bader_electrons_with_the_hole": 0.31, "range_of_the_like_atoms'_initial-state_shifts_from_this_one_eV": [0.0, 0.13], "correction_for_the_hole's_images_already_included_eV": 2.84}}, {"line": "C 1s", "atom": "C3", "which_is": "C in IMe, bonded to 3 H and N", "atoms_like_it_with_itself": 2, "bond_lengths_ang": {"H": [1.08, 1.08, 1.09], "N": [1.44]}, "height_over_the_clean_face's_outermost_heavy_atom_ang": -0.5, "binding_energy_eV": {"r²SCAN": 291.37, "HSE06": 291.43, "PBEsol": 291.2}, "shifts": [{"from": "free IMe's C bonded to 3 H and N", "eV": {"r²SCAN": -0.38, "HSE06": -0.34, "PBEsol": -0.53}, "initial-state_part_in_r²SCAN_eV": 1.67, "final-state_part_in_r²SCAN_eV": -2.05}], "in_r²SCAN": {"bader_charge_without_and_with_the_hole_e": [0.4, -0.79], "species'_gain_of_bader_electrons_with_the_hole": 0.19, "range_of_the_like_atoms'_initial-state_shifts_from_this_one_eV": [0.0, 0.3], "correction_for_the_hole's_images_already_included_eV": 2.71}}, {"line": "C 1s", "atom": "C4", "which_is": "C in IMe, bonded to H, C and N", "atoms_like_it_with_itself": 2, "bond_lengths_ang": {"H": [1.08], "C": [1.36], "N": [1.37]}, "height_over_the_clean_face's_outermost_heavy_atom_ang": 2.2, "doubt": "Its energy was slow to settle, probably as electrons drifted into a level that the hole pulls down. So every functional's value may include some or all of that transfer, and a measured line may be split, or lie higher. ", "binding_energy_eV": {"r²SCAN": 291.83, "HSE06": 291.92, "PBEsol": 291.77}, "shifts": [{"from": "free IMe's C bonded to H, C and N", "eV": {"r²SCAN": 0.95, "HSE06": 0.97, "PBEsol": 0.8}, "initial-state_part_in_r²SCAN_eV": 2.51, "final-state_part_in_r²SCAN_eV": -1.56}], "in_r²SCAN": {"bader_charge_without_and_with_the_hole_e": [-0.76], "species'_gain_of_bader_electrons_with_the_hole": 0.25, "correction_for_the_hole's_images_already_included_eV": 3.06}}, {"line": "Si 2p3/2", "atom": "Si5", "which_is": "surface Si bonded to 3 Si, and to C of the species", "atoms_like_it_with_itself": 1, "bond_lengths_ang": {"Si": [2.37, 2.38, 2.41], "species C": [1.91]}, "height_over_the_clean_face's_outermost_heavy_atom_ang": -1.8, "binding_energy_eV": {"r²SCAN": 105.6, "HSE06": 105.76, "PBEsol": 105.62}, "shifts": [{"from": "the substrate's own line", "eV": {"r²SCAN": 0.67, "HSE06": 0.69, "PBEsol": 0.61}, "initial-state_part_in_r²SCAN_eV": 0.5, "final-state_part_in_r²SCAN_eV": 0.17}], "in_r²SCAN": {"bader_charge_without_and_with_the_hole_e": [0.54, -0.55], "correction_for_the_hole's_images_already_included_eV": 2.55}}, {"line": "Cl 2p3/2", "atom": "Cl6", "which_is": "surface Cl bonded to Si", "atoms_like_it_with_itself": 1, "bond_lengths_ang": {"Si": [2.45]}, "height_over_the_clean_face's_outermost_heavy_atom_ang": -1.1, "binding_energy_eV": {"r²SCAN": 202.84, "HSE06": 202.81, "PBEsol": 202.9}, "in_r²SCAN": {"bader_charge_without_and_with_the_hole_e": [-0.7, -0.05], "correction_for_the_hole's_images_already_included_eV": 2.58}}, {"line": "Si 2p3/2", "atom": "Si7", "which_is": "surface Si bonded to 4 Si and Cl", "atoms_like_it_with_itself": 1, "bond_lengths_ang": {"Si": [2.35, 2.37, 2.39, 2.5], "Cl": [2.45]}, "height_over_the_clean_face's_outermost_heavy_atom_ang": -2.9, "binding_energy_eV": {"r²SCAN": 105.3, "HSE06": 105.49, "PBEsol": 105.35}, "shifts": [{"from": "the substrate's own line", "eV": {"r²SCAN": 0.37, "HSE06": 0.42, "PBEsol": 0.34}, "initial-state_part_in_r²SCAN_eV": 0.36, "final-state_part_in_r²SCAN_eV": 0.01}], "in_r²SCAN": {"bader_charge_without_and_with_the_hole_e": [0.54, -1.02], "correction_for_the_hole's_images_already_included_eV": 2.5}}], "agreement_of_the_functionals": {"shifts_whose_sign_they_agree_on": 6, "shifts_whose_sign_they_disagree_on": 0, "their_mean_span": "0.16 eV, or 18% of the shifts' mean size"}, "clean_face's_top_atoms'_binding_energies_in_r²SCAN_eV": ["Cl bonded to Si, 0.0 Å deep: 204.56", "Si bonded to Cl and 3 Si, 1.9 Å deep: 105.80", "Si bonded to 4 Si, 3.2 Å deep: 104.85"], "structure": {"about": "In Å, with z along the outward normal. The atoms with lines are numbered, and the rest of the species and the slab's nearest atoms follow.", "cell_ang": [[10.872, 0.0, 0.0], [0.0, 10.872, 0.0], [0.0, 0.0, 25.0]], "atoms": ["C1 0.00 0.00 0.00", "N2 -0.25 1.27 0.39", "C3 -0.48 2.38 -0.51", "C4 -0.38 0.06 2.20", "Si5 0.30 -0.54 -1.81", "Cl6 -2.85 -0.03 -1.04", "Si7 -1.71 -1.27 -2.82", "C -0.49 1.33 1.73", "N -0.08 -0.74 1.13", "C -0.06 -2.19 1.23", "H -1.18 2.05 -1.28", "H -0.94 3.18 0.06", "H 0.44 2.74 -0.94", "H -0.73 2.25 2.22", "H -0.49 -0.34 3.19", "H 0.80 -2.52 1.81", "H -0.99 -2.52 1.68", "H 0.00 -2.61 0.23", "Si -2.55 -3.26 -1.88", "Si 1.14 1.29 -3.09", "Si -3.02 0.04 -4.34", "Si 2.00 -2.23 -1.96", "Cl 2.70 2.77 0.05", "Si -0.41 -2.59 -4.50", "Cl -0.18 5.60 0.02", "Cl -3.52 3.05 0.17", "Cl -3.16 -3.17 0.11", "Si 2.98 2.25 -1.95", "Cl 2.77 -2.82 -0.13", "Si -1.77 4.16 -3.08", "Si -3.66 3.33 -1.89", "Si -4.44 1.45 -3.08", "Si -0.33 2.72 -4.34", "Si -0.80 5.98 -1.95", "Cl -5.99 0.02 0.06", "Si -6.25 0.52 -1.92", "Si 2.40 0.03 -4.63"]}, "run_times": ["the ground state of a slab in VASP, in PBEsol and then r²SCAN, with its answer to a field (95 atoms): 651 s on 16 vCPUs (AMD EPYC).", "the ground state of a slab in VASP, in PBEsol and then r²SCAN and then HSE06 (95 atoms): 670 s on 16 vCPUs (AMD EPYC).", "a core hole of a slab in VASP, in PBEsol and then r²SCAN, 7 runs (95 atoms): 237 to 435 s each on 16 vCPUs (AMD EPYC, Intel Xeon).", "a core hole of a slab in VASP, in PBEsol and then r²SCAN and then HSE06, 7 runs (95 atoms): 421 to 603 s each on 16 vCPUs (AMD EPYC, Intel Xeon)."]}